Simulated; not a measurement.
{"formula": "BiScS3", "space_group": "R3c", "property": "Raman spectrum", "method": {"name": "harmonic modes at Γ, from force constants, Born charges and Raman tensors by perturbation theory in r²SCAN, with Placzek's formula for a powder's areas at 532 nm and 300 K, off resonance", "program": "The DFT code, with our own scripts for the modes, their symmetries and their areas", "known_error": "In our tests on 40 insulators, half of 110 measured Raman lines were met within 1.4%, and nine in ten within 7%; the line of largest area was the one that is measured strongest in 8 of 10 crystals (whose spectra we took from memory), and no efficiency was set against a measured one."}, "notes": ["Strongest means of largest area. Widths aren't calculated, and a narrow line may stand taller.", "Only a few kinds of bond are examined in naming a mode's motion, so it may also stretch others.", "The vibrations are calculated without spin–orbit coupling, which can shift them with such heavy atoms.", "The remaining notes are on the crystal's structure and ground state.", "Without spin–orbit coupling, the gap in r²SCAN of a compound of Pb, Bi or Po can be far wider than the real one, as it is in PbTe and Bi₂Te₃.", "With spin–orbit coupling a gap in r²SCAN is usually too narrow, so it needn't be nearer the real one than the gap without."], "caution": "Some of these results are doubtful; see the notes after them.", "structure": {"cell": {"a": 6.83, "c": 17.834}, "sites": [["Bi", "6a", 0, 0, 0], ["Sc", "6a", 0, 0, 0.1996], ["S", "18b", 0.0614, 0.3481, 0.2727]], "relaxed_in": "r²SCAN", "starting_structure": "a calculated one, made by putting other elements into a structure from the Materials Project or the Crystallography Open Database and relaxing it with the learned potential PET-OMat"}, "values": {"lines_allowed_by_symmetry": 13, "strongest_line_cm-1": 281, "strongest_line_percent_of_area": 27, "strongest_line_efficiency_1e-9_per_cm_per_sr": 3000, "total_efficiency_1e-9_per_cm_per_sr": 11000, "lines": [{"frequency_cm-1": 50, "symmetry": "E", "area_percent_of_strongest": null, "kinetic_energy_and_motion": "Bi 82%"}, {"frequency_cm-1": 98, "symmetry": "A1", "area_percent_of_strongest": 48, "kinetic_energy_and_motion": "Bi 38%, S 32%, Sc 30%"}, {"frequency_cm-1": 110, "symmetry": "E", "area_percent_of_strongest": 9, "kinetic_energy_and_motion": "Bi 48%, Sc 34%, S 18%"}, {"frequency_cm-1": 140, "symmetry": "E", "area_percent_of_strongest": 30, "kinetic_energy_and_motion": "S 98%"}, {"frequency_cm-1": 162, "symmetry": "A1", "area_percent_of_strongest": 8, "kinetic_energy_and_motion": "S 99%"}, {"frequency_cm-1": 167, "symmetry": "E", "area_percent_of_strongest": 8, "kinetic_energy_and_motion": "S 72%, Sc 20%"}, {"frequency_cm-1": 173, "symmetry": "A1", "area_percent_of_strongest": 21, "kinetic_energy_and_motion": "S 62%, Sc 36%"}, {"frequency_cm-1": 182, "symmetry": "E", "area_percent_of_strongest": 23, "kinetic_energy_and_motion": "S 82%, Sc 18%"}, {"frequency_cm-1": 235, "symmetry": "E", "area_percent_of_strongest": 47, "kinetic_energy_and_motion": "S 55%, Sc 44%; stretches Sc–S"}, {"frequency_cm-1": 244, "symmetry": "E", "area_percent_of_strongest": 25, "kinetic_energy_and_motion": "S 79%, Sc 20%"}, {"frequency_cm-1": 271, "symmetry": "E", "area_percent_of_strongest": 24, "kinetic_energy_and_motion": "S 75%, Sc 25%; stretches Sc–S"}, {"frequency_cm-1": 281, "symmetry": "E", "area_percent_of_strongest": 100, "kinetic_energy_and_motion": "S 85%; stretches Sc–S"}, {"frequency_cm-1": 281, "symmetry": "A1", "area_percent_of_strongest": 23, "kinetic_energy_and_motion": "S 79%, Sc 21%; stretches Sc–S"}], "optical_modes_by_where_symmetry_allows_them": {"Raman and infrared": "4A1 + 9E", "neither Raman nor infrared": "5A2"}, "mean_electronic_permittivity": 9.25}, "ground_state": {"method": "r²SCAN", "program": "dft", "energy_above_hull_meV_per_atom": 38, "magnetic_order": "none"}, "notes_on_the_results": {"notes": ["Its lines under 50 cm⁻¹ aren't counted among the strongest, in the shares or in the efficiencies. They lie close to the laser's own line, and their areas go nearly as the inverse square of an unsure frequency. As calculated, and in percent of the strongest line above 50 cm⁻¹, the area is 210 at 50 cm⁻¹.", "A spectrum might not resolve the strongest and the line at 281.4 cm⁻¹. As one line, they would have an efficiency of 3677 × 10⁻⁹ per cm and steradian, but only vibrations that symmetry makes equal count as one line here.", "With a least direct gap of only 1.92 eV in r²SCAN, the Raman strengths are rough, and in our test a gap of 1.2 eV gave ZnO the wrong strongest line. They grow fast as a gap narrows, so any error in the gap shows in them, and a laser of 2.33 eV that is near the real gap, or above it, gives other strengths, by resonance.", "Polar modes are given at their transverse frequencies, with only the Raman area that is scattered within about 15 cm⁻¹ of those. Their longitudinal and oblique waves scatter at other frequencies, up to 354 cm⁻¹, and are left out of the lines, the total and the shares.", "A separate calculation of its harmonic spectrum, by frozen waves, found no imaginary mode at its own wavevectors."]}, "run_times": {"this_property": ["r²SCAN DFPT Γ-point phonons, permittivity and Born charges with their ground state (10 atoms, 4×4×4 k-mesh, further k-points of its own for the field's response): 31 s on 16 vCPUs (AMD EPYC).", "r²SCAN DFPT Raman tensors and χ⁽²⁾ with their ground state (10 atoms, 4×4×4 k-mesh, 5×5×5 k-mesh for the density and further k-points of its own for the field's response): 73 s on 16 vCPUs (AMD EPYC).", "Together these used 28 vCPU-minutes."]}}